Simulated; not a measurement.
{"material": "amorphous Si₆₂Ba₃₈ oxide", "family": "silicate glasses and oxynitrides", "design": {"base": "Si", "second": "Ba", "second_percent": 38, "third": null, "third_percent": 0, "fourth": null, "fourth_percent": 0, "nitrogen": 0}, "nominal_atomic_percent": {"Ba": 14.5, "O": 61.83, "Si": 23.66}, "method": "The learned potential PET-MAD-S 1.6 cooled 6 melts of about 101 atoms (starting temperature 3800 to 4400 K) at 85 to 96 K/ps, with its pressure corrected to DFT's, to 45% of their starting temperature, and then to 300 K in a few ps. r²SCAN+rVV10 then relaxed each glass's atoms and volume at 0 K. Springs kept the hot anions from pairing. So fast a quench leaves more disorder than a real glass has, and the composition may really crystallise or unmix. VASP then calculated the cells in r²SCAN+rVV10 at one k-point, without spin. A cell counts as relaxed if no force is over 0.15 eV/Å. A learned potential proposes how the ions follow a strain or a field, and directions in which it slides are pinned. That can leave one cell's modulus a fifth too high. The moduli are Voigt's averages, an upper bound. Neighbours are counted within 1.32 times the cation's usual distance to its three nearest anions, and their means are over the cations. The mean bond length averages each kind of bond's median. The formation energy is from the elements' crystals and molecules, whose runs had their own cutoff and k-meshes, with no correction. The electrons' responses are plain r²SCAN's. The spectrum is of independent electrons on a finer mesh, with the empty bands raised by HSE06's shift. Tauc's line is fitted where α is 30,000 to 200,000 per cm, and no gap is given where it ends well below the cells' lowest transitions. The index is at 633 nm, from ε∞ in a finite field, with that spectrum's dispersion.", "check_against_measurements": {"summary": "Against measurements on dense films and bulk glasses of oxides and oxynitrides, this method's mean error, and its root-mean-square error in a change, were: density 1% low and 5% (45 cases); Young's modulus 18% low and 21% (29 cases); index 1% high and 3% (34 cases); dielectric constant κ 3% low and 37% (76 cases); Tauc gap 13% low and 23% (31 cases, and 1 with no value). Over amorphous materials of all sorts, they were 1% high and 2% for 50 bond lengths, and 1% high and 13% for 53 coordination numbers. No formation energy or thermal conductivity was compared.", "properties": {"density": {"bar": "met", "least_change_taken_as_resolved": "12%"}, "Young's modulus": {"bar": "missed, with an error in a change of 21% (23% among films), against a bar of 11% and 64% for predicting no change", "least_change_taken_as_resolved": "26%"}, "refractive index": {"bar": "missed, with an error in a change of 4.1% among films, against a bar of 3.5% and 19% for predicting no change", "least_change_taken_as_resolved": "7%"}, "dielectric constant κ": {"bar": "missed, with an error in a change of 37% (45% among films), against a bar of 15% and 90% for predicting no change", "least_change_taken_as_resolved": "57%"}, "Tauc gap": {"bar": "missed, with an error in a change of 23%, against a bar of 9% and 39% for predicting no change", "least_change_taken_as_resolved": "26%"}, "mean bond length": {"bar": "missed, with an error in a change of 2.7% among films, against a bar of 2% and 22% for predicting no change", "least_change_taken_as_resolved": "4%"}, "mean coordination number": {"bar": "missed, with an error in a change of 13% (15% among films), against a bar of 10% and 69% for predicting no change", "least_change_taken_as_resolved": "17%"}}}, "density_g_per_cm3": {"mean": 3.837, "standard_error": 0.042, "cells": 6}, "youngs_modulus_gpa": {"mean": 60.418, "standard_error": 1.998, "cells": 6}, "refractive_index": {"mean": 1.635, "standard_error": 0.008, "cells": 4}, "static_dielectric_constant": {"mean": 8.678, "standard_error": 0.337, "cells": 4}, "tauc_gap_ev": {"mean": 6.138, "standard_error": 0.028, "cells": 4}, "mean_coordination": {"mean": 5.405, "standard_error": 0.059, "cells": 6}, "mean_bond_length_angstrom": {"mean": 2.267, "standard_error": 0.012, "cells": 6}, "formation_energy_ev_per_atom": {"mean": -3.15, "standard_error": 0.006, "cells": 6}, "reuss_lower_bound_on_youngs_modulus_gpa": 53.982, "neighbours": {"Ba": {"O": {"number": 7.693, "median_distance_angstrom": 2.807}}, "O": {"Ba": {"number": 1.801, "median_distance_angstrom": 2.807}, "Si": {"number": 1.535, "median_distance_angstrom": 1.633}}, "Si": {"O": {"number": 4.007, "median_distance_angstrom": 1.633}}}, "spectrum": {"note": "Near and below the gap it includes the defect states that so fast a quench leaves.", "photon_energy_ev": [5.1, 5.6, 6.1, 6.6, 7.1, 7.6, 8.1, 8.6, 9.1], "epsilon_2": [0.0, 0.003, 0.035, 0.112, 0.291, 0.576, 0.989, 1.499, 1.952]}, "notes_on_the_results": {"remarks": ["HSE06's highest filled and lowest empty levels at Γ, which may be a defect's, lie 5.46, 5.25, 5.36, 5.40 eV apart in the cells. It puts the six levels on each side of the gap 1.08 eV further apart, on average, than r²SCAN does.", "Tauc's line is fitted to the cells' mean r²SCAN spectrum of independent electrons, raised by that much, where α is 30,000 to 200,000 cm⁻¹. α first reaches 10,000 cm⁻¹ at 6.30 eV and 100,000 cm⁻¹ at 7.55 eV.", "The cells' own indices are 1.649, 1.640, 1.613, 1.638, and those cells' mean density is 3.809 g/cm³."]}, "run_times": ["melt and quench on the learned potential PET-MAD-S 1.6 (with VASP's single points, to correct its pressure), 6 runs (100 to 102 atoms): 4,747 to 10,444 s each on 4 vCPUs (AMD EPYC).", "r²SCAN+rVV10 relaxation in VASP, 6 runs (100 to 102 atoms): 354 to 1,730 s each on 16 vCPUs (AMD EPYC, Intel Xeon).", "r²SCAN response to a field in VASP, 4 runs (100 to 102 atoms): 818 to 1,897 s each on 16 vCPUs (AMD EPYC, Intel Xeon).", "r²SCAN+rVV10 force constants in VASP, 4 runs (100 to 102 atoms): 617 to 905 s each on 16 vCPUs (AMD EPYC).", "r²SCAN+rVV10 elastic constants in VASP, 6 runs (100 to 102 atoms): 1,150 to 1,960 s each on 16 vCPUs (AMD EPYC, Intel Xeon).", "HSE06 levels in VASP, 4 runs (100 to 102 atoms): 188 to 282 s each on 16 vCPUs (AMD EPYC, Intel Xeon).", "r²SCAN optical spectrum in VASP, 4 runs (100 to 102 atoms): 572 to 1,560 s each on 16 vCPUs (AMD EPYC, Intel Xeon)."]}